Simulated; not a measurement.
{"formula": "Ba2Sb2S5", "space_group": "Ima2", "property": "band gap under pressure", "method": {"name": "r²SCAN+rVV10, from cells of slightly less and more volume with the shape and atoms relaxed, at 0 K", "program": "dft", "known_error": "In our tests of r²SCAN on nine mostly stiff crystals without moments, the gap's dE/d ln V was on average 1.0 eV from the measured one and its dE/dP 7 meV per GPa, though a soft crystal's error per GPa can be many times that."}, "notes": ["The slopes leave out spin–orbit coupling, which can change them.", "The remaining notes are on the crystal's structure and ground state.", "Without spin–orbit coupling, a narrow gap in r²SCAN+rVV10 of a compound of Sb, Te, Hg or Tl can be too wide as well as too narrow.", "With spin–orbit coupling a gap in r²SCAN+rVV10 is usually too narrow, so it needn't be nearer the real one than the gap without."], "caution": "Some of these results are doubtful; see the notes after them.", "structure": {"cell": {"a": 18.1, "b": 7.8, "c": 7.593}, "sites": [["Ba", "8c", 0.1098, 0.0139, 0], ["Sb", "4a", 0, 0, 0.4924], ["Sb", "4b", 0.25, 0.5124, 0.0779], ["S", "4b", 0.25, 0.7024, 0.4647], ["S", "8c", 0.0198, 0.7242, 0.2134], ["S", "8c", 0.1468, 0.1036, 0.4045]], "relaxed_in": "r²SCAN+rVV10", "starting_structure": "a calculated one from the Alexandria database"}, "values": {"gap_slope_with_pressure_meV_per_GPa": -142, "gap_slope_with_log_volume_eV": 4.71, "least_direct_gap_slope_with_log_volume_eV": 1.98, "hydrostatic_bulk_modulus_GPa": 33.3}, "ground_state": {"method": "r²SCAN+rVV10", "program": "dft", "energy_above_hull_meV_per_atom": 104, "band_gap_eV": 1.14, "band_gap_with_spin_orbit_eV": 0.98, "magnetic_order": "none"}, "notes_on_the_results": {"notes": ["With 2% less and more volume (steps of 0.02 in ln V), and the shape and atoms relaxed, the pressure changes by +0.70 and −0.63 GPa, which is a bulk modulus of 33.3 GPa. Each 1% of volume changes a by 0.36%, b by 0.14% and c by 0.50%.", "The r²SCAN+rVV10 gap changes by −95 meV when squeezed and by +94 meV when stretched, so dE/d ln V is 4.71 eV and dE/dP is −141.6 meV per GPa.", "The least direct gap changes by −40 meV when squeezed and by +40 meV when stretched, so its dE/d ln V is 1.98 eV and its dE/dP is −59.5 meV per GPa.", "A small strain leads to a lower energy, so the structure may be unstable, and these results are for it with its symmetry kept."]}, "run_times": {"this_property": ["r²SCAN+rVV10 relaxation in a fixed cell, 6 runs (18 atoms, 75 k-points): from 24 s (7 steps) to 50 s (6 steps) on 16 vCPUs (AMD EPYC), summing to 3.4 min.", "r²SCAN+rVV10 single point with band energies, 3 runs (18 atoms, 3×3×3 k-mesh): from 12 s to 22 s (both of those: bands at 22 k-points) on 16 vCPUs, summing to 46 s.", "Together these used 67 vCPU-minutes."]}}